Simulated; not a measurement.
{"formula": "PbSO3", "space_group": "P2_1/m", "property": "dielectric response", "method": {"name": "r²SCAN perturbation theory, at 0 K", "program": "dft", "known_error": "In our tests of r²SCAN on salts of Pb or Bi, without spin–orbit coupling, the static permittivity was typically 17% from the measured one and up to 68% (12 crystals), and no electronic permittivity under 10 was compared with a measurement."}, "notes": ["The indices and the reflectance, at normal incidence, hold well below the gap and above the vibrations, and the polarisability is by Clausius and Mossotti's relation. A single permittivity is a mean over directions, and the single index and the reflectance follow from the mean electronic permittivity. The principal indices are listed lowest first, and the birefringence is their spread.", "Tensors have x along a and y in the plane of a and b, and a Born tensor is that of the atom at its site's listed position, with a row for each direction of the field. An element's sites are numbered in the structure's order.", "The listed frequencies are harmonic, at Γ and transverse, with each degenerate set given once. Stability away from Γ wasn't calculated.", "The remaining notes are on the crystal's structure and ground state.", "The gap in r²SCAN is typically 20 to 30% too narrow, by our tests.", "With spin–orbit coupling a gap in r²SCAN is usually too narrow, so it needn't be nearer the real one than the gap without."], "values": {"static_permittivity": 35.0, "electronic_permittivity": 4.16, "ionic_permittivity": 30.8, "refractive_index": 2.04, "principal_refractive_indices": [2.021, 2.035, 2.066], "birefringence": 0.045, "reflectance_below_the_gap": 0.117, "electronic_polarisability_Å3_per_formula_unit": 9.03, "static_permittivity_tensor": [[27.3, 0, 5.4], [0, 50.3, 0], [5.4, 0, 27.4]], "electronic_permittivity_tensor": [[4.16, 0, 0.04], [0, 4.08, 0], [0.04, 0, 4.25]], "born_charges_e": [{"site": "Pb", "mean": 3.55, "tensor": [[3.68, 0, 0.07], [0, 3.41, 0], [0.03, 0, 3.55]]}, {"site": "S", "mean": 2.6, "tensor": [[2.54, 0, 0.99], [0, 3.27, 0], [1.16, 0, 1.99]]}, {"site": "O1", "mean": -2.03, "tensor": [[-2.91, 0, -0.36], [0, -1.71, 0], [-0.86, 0, -1.47]]}, {"site": "O2", "mean": -2.06, "tensor": [[-1.65, -0.5, -0.35], [-0.29, -2.48, -0.71], [-0.17, -0.27, -2.04]]}], "infrared_active_frequencies_cm-1": [66, 88, 93, 138, 166, 212, 469, 485, 620, 853, 901, 928], "permittivity_that_each_adds": [14.8, 8.88, 5.83, 0.06, 0.11, 0.17, 0.06, 0.09, 0.1, 0.32, 0.32, 0.04], "other_optical_frequencies_cm-1": [50, 52, 67, 94, 117, 140, 145, 193, 198, 466, 468, 621, 880, 898, 937], "highest_polar_longitudinal_frequency_cm-1": 1004}, "measured": ["The measured refractive index is about 2.052, for sodium light, a mean of the three principal indices, by immersion in liquids, on natural crystals (Paar et al., Mineralogical Magazine, 1984).", "The measured refractive index is about 2.04, for light polarised along b, for sodium light, on a natural crystal (Paar et al., Mineralogical Magazine, 1984). In this crystal's measurements, a, b and c should be those of about 4.50, 5.33 and 6.41 Å. They haven't been renamed to suit the calculated cell, which may name its axes otherwise, as may the papers.", "An index that is measured with visible or near-infrared light lies above its long-wavelength limit, and the more so the nearer the light is to the gap.", "Measured: highest zone-centre phonon 935 cm⁻¹ (Raman).", "Measured on PbSO3 (phase not stated): static permittivity 17.9."], "structure": {"cell": {"a": 4.514, "b": 5.345, "c": 6.351, "beta": 105.86}, "sites": [["Pb", "2e", 0.1439, 0.25, 0.2777], ["S", "2e", 0.412, 0.25, 0.8262], ["O", "2e", 0.7625, 0.25, 0.8665], ["O", "4f", 0.301, 0.0243, 0.6743]], "relaxed_in": "r²SCAN", "starting_structure": "a measured one from the Crystallography Open Database"}, "ground_state": {"method": "r²SCAN", "program": "dft", "energy_above_hull_meV_per_atom": 100, "magnetic_order": "none"}, "notes_on_the_results": {"notes": ["Of the 30.8 that the ions add to the mean permittivity, 14.8 comes from the vibration at 66 cm⁻¹ (kinetic energy 57% O, 26% Pb and 17% S), 8.88 from that at 88 cm⁻¹ (53% O, 27% Pb and 20% S) and 5.83 from that at 93 cm⁻¹ (44% O, 28% S and 28% Pb). The polar vibrations' mean frequency, weighted by what each adds and taken over inverse squares, is 76 cm⁻¹.", "The lowest optical vibration's kinetic energy is 100% Pb, and the highest one's 73% O and 27% S.", "The structure's symmetry forbids piezoelectricity."]}, "run_times": {"this_property": ["r²SCAN DFPT Γ-point phonons, permittivity and Born charges with their ground state (10 atoms, 60 k-points, further k-points of its own for the field's response): 21 s on 16 vCPUs (Intel Xeon).", "r²SCAN DFPT Γ-point phonons with their ground state (10 atoms, 240 k-points): 18 s on 16 vCPUs (AMD EPYC).", "Together these used 10 vCPU-minutes."]}}